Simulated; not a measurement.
{"property": "XPS core-level shifts at a defect", "host": "crystalline InGaZnO₄, with Ga and Zn ordered in rows", "formula": "InGaZnO4", "space_group": "P2/m", "defect": "Sn on a site of Ga next to a vacancy of O", "symbol": "Sn_Ga–v_O(+1)", "charge": 1, "series": ["Core-level shifts of Sn in crystalline InGaZnO₄, with Ga and Zn ordered in rows", "Core-level shifts of the host's atoms around a guest on a site of Ga next to a vacancy of O in crystalline InGaZnO₄, with Ga and Zn ordered in rows"], "method": "Every value is calculated by DFT, and not measured, in the plane-wave PAW program VASP 6.6.1. The cell has 168 sites, on a lattice from r²SCAN in our DFT code, with one mean-value k-point, a cutoff of 410 eV, a finer grid for the density than usual and the PAW files Ga_d_GW, In_d, O, Sn_d and Zn. The start is the lowest state of this charge in an earlier search of many sites, shapes and spins, in r²SCAN and HSE06. Its relaxation is in the meta-GGA r²SCAN, as a closed shell. That state's bonds, charges and core levels are used to choose at most three atoms, within 5.5 Å of the defect. On that structure, r²SCAN, the screened hybrid HSE06 and the GGA PBEsol give each one's binding energy as the difference of two total energies (ΔSCF), without and with a whole core hole. Its electron leaves the cell, the valence electrons relax, and the atoms and the other core electrons are held. The hole has no spin, and there is no spin–orbit coupling. Such an energy holds a constant of the PAW file, so only its shift is given, from a reference in the same supercell. Our own code aligns each cell with the perfect one by its far atoms' core levels, and takes out the potential of a charged defect's images, as Kumagai and Oba's point charges (Phys. Rev. B 89, 195205) in the crystal's calculated static permittivity. Bader charges are from critic2, with the smooth valence density summed in the whole density's basins, so they can differ from all-electron ones. The warm-ups start from neutral atoms' density, which in a charged cell draws a harmless warning from VASP's mixer (BRMIX).", "definitions": "A positive shift is to a higher binding energy. It's that between two peaks of one sample, with one Fermi level, in the limit of few defects. A defect that moves the Fermi level also moves all the peaks together, which isn't counted. A charged defect's own potential is counted, with no screening by free carriers or by a nearby defect of the other sign. The initial-state part is from the Kohn–Sham core level in the ground state, and the screening part is the rest, which is negative where the electrons screen the hole better than at the reference. The final state is the one that an SCF with a closed shell reached, and there are no satellites, widths or intensities. Few atoms lie beside a dilute defect, so a shift doesn't show that its peak could be seen. A small v is a vacancy.", "lab_check": "This method missed its lab check, whose mark was a mean miss of 25%. On 36 shifts of a host's atom with one or two known bonds changed, r²SCAN's mean miss was 0.63 eV, or 56% of the measured shifts' mean size (59% in HSE06 and 52% in PBEsol). Of the 34 that were measured at 0.3 eV or more, it gave 33 the right sign and 1 almost no shift, but it gave the smaller shift of Si–H in silicon the wrong sign. All are lines of O, C, Si, Ge or As, so no metal's line was checked, and none was measured at a lone defect in a bulk crystal. They are of the same bond at a surface, at an interface or in a film, where its strain, screening and charge differ. Our shift was too large in 13 of the 14 where our defect was charged (mostly O–H), and too small in 15 of the 22 where it was neutral. On 6 shifts between two forms of a guest, mostly in heavily doped or implanted samples, r²SCAN's mean miss was 2.55 eV (89%), with every sign right. Most of that miss is from two shifts in SiO₂ between forms of opposite charge, which it made about 2.5 times too large.", "known_error": "In our tests in r²SCAN, a cell about twice as large moved 35 shifts at 16 charged defects by a mean 0.02 eV (1.5% of their mean size) and at most 0.08, and 12 shifts at 6 neutral ones by a mean 0.04 eV (6%) and at most 0.15, at a deep defect in silicon. A cutoff of 600 eV with harder PAW files for the light elements moved 20 shifts by a mean 0.01 eV (0.7%). Like atoms' core levels in the perfect cells differ by up to 0.04 eV, and mostly by under 0.01, so a shift of under 0.1 eV means little. Searching 61 defects again, with three times the random moves, found a lower state at 7 of their 183 stable charges (4%).", "lines": [{"line": "Sn 3d", "atom": "Sn1", "which": "the defect's own Sn", "neighbours_in_r²SCAN": "4 O at 2.07 to 2.25 Å", "Bader_charge_in_r²SCAN_e": 1.52, "against": "the line of Sn_Ga(+1) in the same crystal", "shift_eV": {"r²SCAN": -0.83, "HSE06": -0.86, "PBEsol": -0.75}, "agreement_between_methods": "The three methods agree on the sign. They span 0.11 eV, or 14% of their mean size.", "parts_in_r²SCAN_eV": {"initial_state": -0.41, "screening": -0.42}, "alignment_and_images_included_in_r²SCAN_eV": -0.03, "reference_sites_in_r²SCAN": [{"neighbours": "5 O at 1.97 to 2.12 Å", "Bader_charge_e": 2.44}]}, {"line": "O 1s", "atom": "O7", "which": "the O whose bonds the defect changes most, or one of several such, which is on or near a site of its own, 2.3 Å from the nearest part of the defect", "neighbours_in_r²SCAN": "1 Ga at 1.86 Å, 2 Zn at 2.01 to 2.02 Å and 1 Sn at 2.25 Å", "Bader_charge_in_r²SCAN_e": -1.3, "against": "the line of O on the same kind of site in the perfect crystal", "shift_eV": {"r²SCAN": 0.57, "HSE06": 0.58, "PBEsol": 0.55}, "shift_from_the_mean_line_of_all_its_sites_eV": {"r²SCAN": 0.65, "HSE06": 0.65, "PBEsol": 0.65}, "agreement_between_methods": "The three methods agree on the sign. They span 0.03 eV, or 5% of their mean size.", "parts_in_r²SCAN_eV": {"initial_state": 0.75, "screening": -0.18}, "alignment_and_images_included_in_r²SCAN_eV": 0.32, "reference_sites_in_r²SCAN": [{"is_this_atom's": true, "share": 0.25, "neighbours": "2 Ga at 1.88 to 2.15 Å and 2 Zn at 1.97 to 1.98 Å", "Bader_charge_e": -1.3, "shift_from_the_mean_eV": 0.07}, {"share": 0.25, "neighbours": "2 Ga at 1.89 to 1.90 Å and 2 Zn at 1.99 to 2.34 Å", "Bader_charge_e": -1.3, "shift_from_the_mean_eV": 0.27}, {"share": 0.25, "neighbours": "1 Zn at 1.98 Å and 3 In at 2.15 to 2.17 Å", "Bader_charge_e": -1.28, "shift_from_the_mean_eV": -0.24}, {"share": 0.25, "neighbours": "1 Ga at 1.94 Å and 3 In at 2.21 to 2.23 Å", "Bader_charge_e": -1.3, "shift_from_the_mean_eV": -0.1}]}, {"line": "Zn 2p", "atom": "Zn3", "which": "the Zn whose bonds the defect changes most, or one of several such, which is on or near a site of its own, 2.0 Å from the nearest part of the defect", "neighbours_in_r²SCAN": "4 O at 1.96 to 2.23 Å", "Bader_charge_in_r²SCAN_e": 1.2, "against": "the line of Zn in the perfect crystal", "shift_eV": {"r²SCAN": 0.76, "HSE06": 0.79, "PBEsol": 0.73}, "agreement_between_methods": "The three methods agree on the sign. They span 0.06 eV, or 8% of their mean size.", "parts_in_r²SCAN_eV": {"initial_state": 1.22, "screening": -0.46}, "alignment_and_images_included_in_r²SCAN_eV": 0.32, "reference_sites_in_r²SCAN": [{"neighbours": "5 O at 1.97 to 2.34 Å", "Bader_charge_e": 1.33}]}], "structure_in_r²SCAN": {"shape": "One Sn lies 0.37 Å from a 5-fold site of Ga, with 4 O at 2.07 to 2.25 Å. A 4-fold site of O is empty, 1.51 Å from the Sn. The empty site of O is of kind 1 of 4, which has 2 Ga at 1.88 to 2.15 Å and 2 Zn at 1.97 Å in the perfect crystal.", "largest_force_eV_per_Å": 0.02, "triplet_above_the_closed_shell_at_this_structure_and_k_point_eV": 2.53, "nearest_and_most_shifted_atoms": {"columns": "atom, x, y and z (Å from the defect's middle), Bader charge (e), and initial-state shift (eV; Ga 2p, O 1s, Sn 3d and Zn 2p) from its own site in the perfect crystal, or for one of the defect's own atoms from its reference", "rows": ["Sn1 -0.640 -0.369 0.166 +1.52 -0.41", "Zn2 0.686 2.279 0.220 +1.19 +1.21", "Zn3 2.332 -0.552 0.219 +1.20 +1.22", "O4 -2.536 0.413 -0.076 -1.29 +0.41", "O5 -0.908 -2.404 -0.072 -1.29 +0.42", "O6 -0.981 -0.570 2.215 -1.30 +0.34", "O7 -0.847 -0.491 -2.076 -1.30 +0.75", "Ga8 0.692 0.397 -2.612 +1.87 +0.66", "O9 2.194 -0.537 -2.004 -1.30 +0.87", "O10 0.629 2.164 -2.008 -1.29 +0.86", "O11 0.717 2.267 2.186 -1.28 +0.39", "O12 2.326 -0.518 2.183 -1.28 +0.40", "O13 -1.001 3.217 -0.174 -1.30 +0.38", "O14 2.288 -2.481 -0.165 -1.30 +0.38", "Ga15 -2.622 2.305 0.137 +1.92 +0.30", "Ga16 0.686 -3.425 0.140 +1.92 +0.30", "O17 0.692 0.396 -4.435 -1.30 +0.61"]}, "references": {"Sn_Ga(+1)": "One Sn lies on a 5-fold site of Ga, with 5 O at 1.97 to 2.12 Å."}, "primitive_cell_Å": ["6.6346 0.0248 0.0275", "-1.6479 2.8543 0.0000", "1.6985 0.9806 8.6074"], "supercell_matrix": [[-2, -3, 1], [0, 3, -1], [-1, -3, -1]], "nearest_image_Å": 13.2}, "run_times": ["r²SCAN relaxation in VASP, with core levels and a triplet's single point, 2 runs (167 to 168 atoms): 2,279 to 3,264 s each on 16 vCPUs (AMD EPYC, Intel Xeon).", "r²SCAN relaxation of the perfect cell in VASP, with core levels (168 atoms): 1,183 s on 16 vCPUs (AMD EPYC).", "r²SCAN single point in VASP, and its Bader charges in critic2, 3 runs (167 to 168 atoms): 760 to 1,367 s each on 16 vCPUs (AMD EPYC, Intel Xeon).", "r²SCAN single points without a core hole and with each, in VASP, from a semilocal warm-up, 4 runs (167 to 168 atoms): 1,094 to 3,056 s each on 16 vCPUs (AMD EPYC).", "HSE06 single point without a core hole, in VASP, from a semilocal warm-up, 3 runs (167 to 168 atoms): 2,800 to 3,790 s each on 16 vCPUs (AMD EPYC, Intel Xeon).", "HSE06 single point with a core hole, in VASP, from a semilocal warm-up, 9 runs (167 to 168 atoms): 2,747 to 3,961 s each on 16 vCPUs (AMD EPYC, Intel Xeon).", "PBEsol single points without a core hole and with each, in VASP, from a semilocal warm-up, 4 runs (167 to 168 atoms): 537 to 3,202 s each on 16 vCPUs (AMD EPYC).", "PBEsol single point without a core hole, in VASP, from a semilocal warm-up (168 atoms): 293 s on 16 vCPUs (AMD EPYC)."]}